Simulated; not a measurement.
{"formula": "CoNi7", "space_group": "Fm-3m", "property": "optical response and colour of a metal", "method": {"name": "r²SCAN", "program": "dft", "known_error": "In our tests on 21 metals, its reflectance near 633 nm missed the measured one by 4 percentage points in the median, but by 19 to 28 in copper, TiN and AuAl₂, and in an earlier test by 38 in VN."}, "notes": ["The spectrum is that of independent particles, without local fields or spin–orbit coupling. The free electrons' damping isn't calculated, but taken as 0.1 eV. The transitions between bands are smeared by 0.1 eV, and their lifetimes, which would smooth peaks and dips, are left out.", "A reflectance is a flat surface's at normal incidence, and the colour is that of its mirror reflection in daylight. They and ε are means over polarisations. The film is free-standing and has that mean ε, and the sunlight is AM1.5G. The sphere is far smaller than the wavelength, and a value for a range is a mean over photon energy. The dip is the lowest clear local minimum from 390 to 750 nm, and its place is only rough.", "These are the figures of the magnetic order that is given, and can change much with that order. The plasma energy and colour can be far off if the moments are false.", "The lowest plasmon is taken as the first energy at which ε₁ rises through zero with an ε₂ under 2, or under 5 if that zero is sharp.", "The remaining notes are on the crystal's structure and ground state.", "r²SCAN puts the magnetic metals Cr, Fe and Co too low in energy beside many of their compounds, so one that has been made can seem unstable, most of all where that element is among its competing phases.", "r²SCAN can give a metal moments that are too large, or that the real one lacks, and can choose the wrong order."], "values": {"unscreened_plasma_energy_of_free_electrons_eV": 6.76, "lowest_plasmon_eV": null, "interband_onset_eV": null, "reflectance_percent": {"450 nm": 64, "550 nm": 66, "633 nm": 69, "650 nm": 69}, "permittivity_at_633_nm": {"ε1": -14, "ε2": 25}, "dip_in_reflectance": {"wavelength_nm": 460, "reflectance_percent": 64}, "interband_ε2": {"0.5 eV": 56, "0.75 eV": 35, "1 eV": 27, "1.25 eV": 29, "1.5 eV": 32, "2 eV": 23, "3 eV": 13, "5 eV": 3.7}, "plasmonic_quality_−ε1/ε2_at_633_nm": 0.55, "colour_CIELAB": {"L*": 85, "a*": 1, "b*": 1, "C*": 1}, "sunlight_absorbed_by_an_opaque_piece_percent": 28, "daylight_through_a_10_nm_film_percent": 18, "absorption_of_a_small_sphere_in_water_um2_per_um3": {"400 to 700 nm": 12, "700 to 1350 nm": 3.8}, "mean_interband_ε2_from_800_to_2500_nm": 34}, "structure": {"cell": {"a": 6.967}, "sites": [["Co", "4a", 0, 0, 0], ["Ni", "4b", 0.5, 0.5, 0.5], ["Ni", "24d", 0, 0.25, 0.25]], "relaxed_in": "r²SCAN", "starting_structure": "a calculated one from the Alexandria database"}, "ground_state": {"method": "r²SCAN", "program": "dft", "energy_above_hull_meV_per_atom": 11, "magnetic_order": "ferromagnetic"}, "notes_on_the_results": {"notes": ["The DFT code chose how many empty bands to sum for the spectrum, and its ε₁ includes the higher ones' part at each photon energy. The spectrum's run starts from the saved density of an earlier SCF, which was checked to have the ground state's energy and moments. That SCF may have taken several tries, with other starts or solvers. Those count in the run's time, but not in its input, iterations or warnings.", "The mean ε₁ first rises through zero at 5.83 eV, but with an ε₂ of 4.8 that is too damped to count as a plasmon. With such a loss a zero counts only if its width is under a fifth of its energy, and this one's width is 2.76 eV. The mean ε has no plasmon up to 24 eV.", "Up to 8 eV, the mean ε₂ of the transitions between bands has a local peak of 7.3 at 6.2 eV. It is already over 1 at 0.3 eV, the lowest energy that is looked at, so no onset is given.", "Between 0.5 and 5 eV, a small sphere of it in water absorbs with its most prominent peak at 4.76 eV, where its cross-section for each volume is 120 μm² per μm³ and ε is −2.5 + 4.0i. The sphere's plasmon needs ε₁ near −3.5 and a small ε₂."]}, "run_times": {"this_property": ["r²SCAN single point with independent-particle optics (8 atoms, 1,024 k-points, k·p interpolation between the k-points, spin-polarised): 7.2 min on 16 vCPUs (Intel Xeon)."]}}